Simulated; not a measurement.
{"formula": "Zr2AsTe", "space_group": "P6_3/mmc", "property": "optical response and colour of a metal", "method": {"name": "r²SCAN", "program": "dft", "known_error": "In our tests on 21 metals, its reflectance near 633 nm missed the measured one by 4 percentage points in the median, but by 19 to 28 in copper, TiN and AuAl₂, and in an earlier test by 38 in VN."}, "notes": ["The spectrum is that of independent particles, without local fields or spin–orbit coupling. The free electrons' damping isn't calculated, but taken as 0.1 eV. The transitions between bands are smeared by 0.1 eV, and their lifetimes, which would smooth peaks and dips, are left out.", "A reflectance is a flat surface's at normal incidence, and the colour is that of its mirror reflection in daylight. They and ε are means over polarisations. The film is free-standing and has that mean ε, and the sunlight is AM1.5G. The sphere is far smaller than the wavelength, and a value for a range is a mean over photon energy.", "The lowest plasmon is taken as the first energy at which ε₁ rises through zero with an ε₂ under 2, or under 5 if that zero is sharp. The strongest peak of energy loss can lie far higher. Over 8 eV ε₁ often grazes zero, so the plasmon can be many eV wide, and another zero could have counted. Its energy hasn't been tested against measurement."], "structure": {"cell": {"a": 4.004, "c": 13.101}, "sites": [["Zr", "4f", "1/3", "2/3", 0.6003], ["As", "2a", 0, 0, 0], ["Te", "2c", "1/3", "2/3", 0.25]], "relaxed_in": "r²SCAN", "starting_structure": "a guess, made by putting other elements into another crystal's structure, and relaxing or resizing it with learned potentials"}, "values": {"unscreened_plasma_energy_of_free_electrons_eV": 3.87, "least_unscreened_plasma_energy_over_polarisations_eV": 2.83, "polarisation_of_plasmon_and_onset": "across c", "lowest_plasmon_eV": 18.09, "interband_onset_eV": null, "reflectance_percent": {"450 nm": 38, "550 nm": 39, "633 nm": 45, "650 nm": 45}, "permittivity_at_633_nm": {"ε1": 2.3, "ε2": 14}, "interband_ε2": {"0.5 eV": 27, "0.75 eV": 40, "1 eV": 35, "1.25 eV": 20, "1.5 eV": 13, "2 eV": 13, "3 eV": 8.5, "5 eV": 11}, "colour_CIELAB": {"L*": 69, "a*": 4, "b*": 3, "C*": 5}, "sunlight_absorbed_by_an_opaque_piece_percent": 49, "daylight_through_a_10_nm_film_percent": 37, "width_of_hyperbolic_range_eV": 0.0, "absorption_of_a_small_sphere_in_water_um2_per_um3": {"400 to 700 nm": 18, "700 to 1350 nm": 8.0}, "mean_interband_ε2_from_800_to_2500_nm": 28}, "ground_state": {"method": "r²SCAN", "program": "dft", "energy_above_hull_meV_per_atom": 0, "magnetic_order": "none"}, "notes_on_the_results": {"notes": ["The free electrons' plasma energy is 3.87 eV (4.3 across c and 2.8 along c). The plasmon is given for light polarised across c, where the crystal conducts best. That polarisation's ε₁ first rises through zero at 1.96 eV, but with an ε₂ of 9.3 that is too damped to count as a plasmon. The lowest zero that is sharp, or has little loss, is the plasmon at 18.09 eV.", "Up to 8 eV, the mean ε₂ of the transitions between bands has local peaks of 45 at 0.8 eV and 13 at 4.5 eV. For light polarised across c, the ε₂ of the transitions between bands is already over 1 at 0.3 eV, the lowest energy that is looked at, so no onset is given. A clear window, in which it stays under 1 just above the plasmon, is looked for only where the plasmon lies under 5 eV.", "At 633 nm, by axis, ε is −0.04 + 9.3i across c and 7.1 + 22i along c. Depending on the polarisation, it reflects 41% across c and 51% along c, a contrast of 10 points.", "The absorption of a small sphere of it in water has no strong, clear peak between 0.5 and 5 eV, but rises to 46 μm² per μm³ by 5 eV. The sphere's plasmon needs ε₁ near −3.5 and a small ε₂.", "From 5.91 eV to 6.82 eV, ε₁ is negative for one polarisation and positive for another, and that is the widest of several such stretches. But to count as hyperbolic it has to be larger in size than ε₂ in both, and no such range is 0.05 eV wide. Within that stretch it comes nearest at 6.12 eV, where ε is −1.7 + 7.4i across c and 1.4 + 6.8i along c."]}, "run_times": {"this_property": ["r²SCAN single point with independent-particle optics (8 atoms, 484 k-points, 72 empty bands, k·p interpolation between the k-points): 18 min on 4 vCPUs (AMD EPYC)."]}}